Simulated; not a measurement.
{"formula": "Cs5NpO5", "space_group": "C2/m", "property": "Bader charges", "method": {"name": "r²SCAN+U (U = 1 eV on Np), with Bader's analysis of the density", "program": "our DFT code", "known_error": "In our tests on over 100 crystals, our DFT code's and VASP's mean charges of an element differed by 0.01 e in the median, and by about 0.3 e at most, in perchlorates, where our DFT code's match a calculation with all the electrons."}, "notes": ["Sites are numbered by element in the order of the structure's list, and are given only where an element's atoms differ by 0.05 e or more.", "A Bader charge is not an oxidation state: in a salt it's usually smaller, and in an alloy it also counts how the atoms share the space.", "Our own script averages the atoms' charges, and gives any maximum of the density on a bond between two like atoms of a non-metal or metalloid to those atoms.", "Electrons between the atoms, as in an electride, count as an atom's unless the density has a maximum there.", "The values leave out spin–orbit coupling.", "The remaining notes are on the crystal's structure and ground state.", "The ground state's moments on neptunium are the spins alone, without the orbital moments that spin–orbit coupling brings. The real moments on neptunium, and their order, may be quite different, or they may vanish.", "r²SCAN+U can choose the wrong magnetic order, or give one to a crystal that really has none."], "caution": "The crystal's structure or ground state is in some doubt; see the notes after the results.", "values": {"mean_charges_e": {"Cs": 0.66, "Np": 2.74, "O": -1.21}, "charges_of_unlike_sites_e": {"Cs1": 0.42, "Cs2": 0.78, "Cs3": 0.65, "O1": -1.25, "O2": -1.21, "O3": -1.18}, "mean_basin_volumes_Å3": {"Cs": 49.5, "Np": 13.9, "O": 16.5}}, "structure": {"cell": {"a": 15.311, "b": 4.508, "c": 10.156, "beta": 101.19}, "sites": [["Cs", "2a", 0, 0, 0], ["Cs", "4i", 0.3456, 0, 0.6437], ["Cs", "4i", 0.3649, 0, 0.2512], ["Np", "2c", 0, 0, 0.5], ["O", "2d", 0, 0.5, 0.5], ["O", "4i", -0.0061, 0, 0.6984], ["O", "4i", 0.1335, 0, 0.5487]], "relaxed_in": "r²SCAN+U (U = 1 eV on Np)", "starting_structure": "a guess, made by putting other elements into another crystal's structure, and relaxing or resizing it with learned potentials"}, "ground_state": {"method": "r²SCAN+U", "program": "our DFT code", "energy_above_hull_meV_per_atom": 10, "magnetic_order": "antiferromagnetic"}, "notes_on_the_results": {"notes": ["The remaining notes are on the crystal's structure and ground state.", "The crystal comes out as a metal with its U, which suits insulators: a U favours moments, and an order of charges or orbitals that would open a gap can be missed."]}, "run_times": {"this_property": ["Our DFT code, r²SCAN+U single point with Bader charges (22 atoms, 144 k-points, spin-polarised): 9.1 min on 16 vCPUs (Intel Xeon)."]}}